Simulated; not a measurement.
{"formula": "Bi2(SO4)3", "space_group": "C2/c", "property": "vacancy", "of": {"defect": "O vacancy", "site": ["O", "8f", 0.1516, 0.2544, 0.5847], "charge": 0}, "method": {"name": "r²SCAN supercell, relaxed in a fixed cell", "program": "dft", "known_error": "In 25 pure metals the vacancy's energy was 0.3 eV from the measured one on average and up to 1.1 eV off, and O's in twelve oxides 0.8 eV and up to 1.9; no alloy or metallic compound was checked, and of magnetic compounds only two oxides, whose O vacancies were 0.3 and 0.9 eV too high."}, "notes": ["It is in a supercell of 102 atoms that repeats every 10.8 Å.", "In the compound the chemical potential of O is at most its element's, and wherever it is lower, the vacancy costs less by as much.", "Only the neutral defect was calculated, though in a crystal with a gap a charged one may cost less.", "An element's sites are numbered in the order in which the structure lists them.", "The values leave out spin–orbit coupling.", "The remaining notes are on the crystal's structure and ground state.", "With spin–orbit coupling a gap in r²SCAN is usually too narrow, so it needn't be nearer the real one than the gap without."], "caution": "The crystal's structure or ground state is in some doubt; see the notes after the results.", "values": {"formation_energy_with_its_atom_put_in_its_element_eV": 2.55, "the_same_with_no_atom_moved_eV": 2.94, "element_as": "O₂ molecules", "change_of_net_moment_muB": 0.0}, "structure": {"cell": {"a": 17.425, "b": 6.807, "c": 8.354, "beta": 101.54}, "sites": [["Bi", "8f", 0.1498, 0.1051, 0.0526], ["S", "4e", 0, 0.9294, 0.25], ["S", "8f", 0.189, 0.4088, 0.6937], ["O", "8f", 0.0214, 0.1907, 0.8993], ["O", "8f", 0.0694, 0.0558, 0.2439], ["O", "8f", 0.1424, 0.409, 0.1659], ["O", "8f", 0.1516, 0.2544, 0.5847], ["O", "8f", 0.1982, 0.3521, 0.8697], ["O", "8f", 0.2286, 0.056, 0.3262]], "relaxed_in": "r²SCAN", "starting_structure": "a calculated one from the Materials Project"}, "ground_state": {"method": "r²SCAN", "program": "dft", "energy_above_hull_meV_per_atom": 0, "magnetic_order": "none"}, "notes_on_the_results": {"notes": ["Of the sites that DFT relaxed, the cheapest is O4.", "Relaxing moves the nearest atom, S, by 0.13 Å inwards.", "The crystal's gap in r²SCAN is 5.03 eV, and the vacancy leaves 2.0 electrons in it, about 0.5 eV above the valence band. Its empty levels lie down to about 0.1 eV under the conduction band.", "A learned potential (PET-OMat) gave DFT its first guesses, and found no other low minimum by pushing the atoms around this vacancy. Also relaxed: O1, 0.07 eV higher (its largest move is O's 0.27 Å and its highest filled level lies about 0.5 eV above the valence band); O3, 0.16 eV higher (its largest move is Bi's 0.29 Å and its highest filled level lies about 0.6 eV above the valence band); O2, 0.20 eV higher (its largest move is O's 0.50 Å and its highest filled level lies about 0.6 eV above the valence band); O6, 0.25 eV higher; O5, 0.26 eV higher.", "The remaining notes are on the crystal's structure and ground state.", "Learned potentials relaxed some other structures of this formula and put them higher, and DFT didn't calculate them, so one may still be lower.", "Without spin–orbit coupling, a wide gap in r²SCAN of an oxide of Bi is typically within about 10% of the measured edge of absorption."]}, "run_times": {"this_property": ["The learned potential PET-OMat, relaxations of a supercell with a vacancy (101 atoms, 6 defect positions): 4.8 min on 16 vCPUs (AMD EPYC).", "r²SCAN relaxation in a fixed cell, 10 runs (4 k-points): from 35 s (101 atoms, 10 steps) to 55 s (101 atoms, 9 steps) on 16 vCPUs (AMD EPYC), summing to 7.6 min.", "r²SCAN single point, 27 runs: from 17 s (101 atoms, 4 k-points) to 71 s (101 atoms, 4 k-points, spin-polarised) on 16 vCPUs (AMD EPYC), summing to 15 min.", "r²SCAN single point (34 atoms, 12 k-points): 18 s on 4 vCPUs (AMD EPYC).", "Together these used 7.4 vCPU-hours.", "Its runs, timed or not, include those on the perfect crystal, but not any shared ones behind its element's energy."]}}